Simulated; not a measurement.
{"formula": "BaYPt", "space_group": "P4/nmm", "property": "optical response and colour of a metal", "method": {"name": "r²SCAN", "program": "dft", "known_error": "In our tests on 21 metals, its reflectance near 633 nm missed the measured one by 4 percentage points in the median, but by 19 to 28 in copper, TiN and AuAl₂, and in an earlier test by 38 in VN."}, "notes": ["The spectrum is that of independent particles, without local fields or spin–orbit coupling. The free electrons' damping isn't calculated, but taken as 0.1 eV. The transitions between bands are smeared by 0.1 eV, and their lifetimes, which would smooth peaks and dips, are left out.", "A reflectance is a flat surface's at normal incidence, and the colour is that of its mirror reflection in daylight. They and ε are means over polarisations. The film is free-standing and has that mean ε, and the sunlight is AM1.5G. The sphere is far smaller than the wavelength, and a value for a range is a mean over photon energy. The dip is the lowest clear local minimum from 390 to 750 nm, and its place is only rough.", "These are the figures of the magnetic order that is given, and can change much with that order. The plasma energy and colour can be far off if the moments are false.", "The lowest plasmon is taken as the first energy at which ε₁ rises through zero with an ε₂ under 2, or under 5 if that zero is sharp. The strongest peak of energy loss can lie far higher."], "caution": "The crystal's structure or ground state is in some doubt; see the notes after the results.", "values": {"unscreened_plasma_energy_of_free_electrons_eV": 3.09, "least_unscreened_plasma_energy_over_polarisations_eV": 2.98, "polarisation_of_plasmon_and_onset": "along c", "lowest_plasmon_eV": 4.69, "interband_onset_eV": null, "width_of_clear_window_above_plasmon_eV": 0.0, "reflectance_percent": {"450 nm": 39, "550 nm": 35, "633 nm": 47, "650 nm": 49}, "permittivity_at_633_nm": {"ε1": -1.7, "ε2": 9.8}, "dip_in_reflectance": {"wavelength_nm": 410, "reflectance_percent": 33}, "interband_ε2": {"0.5 eV": 23, "0.75 eV": 16, "1 eV": 24, "1.25 eV": 27, "1.5 eV": 20, "2 eV": 9.4, "3 eV": 7.0, "5 eV": 6.9}, "plasmonic_quality_−ε1/ε2_at_633_nm": 0.18, "colour_CIELAB": {"L*": 68, "a*": 8, "b*": 0, "C*": 8}, "sunlight_absorbed_by_an_opaque_piece_percent": 50, "daylight_through_a_10_nm_film_percent": 46, "width_of_hyperbolic_range_eV": 0.0, "absorption_of_a_small_sphere_in_water_um2_per_um3": {"400 to 700 nm": 24, "700 to 1350 nm": 6.8}, "mean_interband_ε2_from_800_to_2500_nm": 21}, "structure": {"origin_choice": 2, "cell": {"a": 5.028, "c": 7.461}, "sites": [["Ba", "2c", 0.25, 0.25, 0.3859], ["Y", "2a", 0.75, 0.25, 0], ["Pt", "2c", 0.25, 0.25, 0.8157]], "relaxed_in": "r²SCAN", "starting_structure": "a calculated one from the Alexandria database"}, "ground_state": {"method": "r²SCAN", "program": "dft", "energy_above_hull_meV_per_atom": 73, "magnetic_order": "ferromagnetic", "kind_of_order_is_decided_in_this_method": false}, "notes_on_the_results": {"notes": ["The free electrons' plasma energy is 3.09 eV (3.0 across c and 3.3 along c). The plasmon is given for light polarised along c, where the crystal conducts best. That polarisation's ε₁ first rises through zero at 0.79 eV, but with an ε₂ of 20 that is too damped to count as a plasmon. The lowest zero that is sharp, or has little loss, is the plasmon at 4.69 eV. By axis, the lowest plasmons are: none under 8 eV (a zero at 0.73 eV is too damped) across c and 4.69 eV (a zero at 0.79 eV is too damped) along c.", "Up to 8 eV, the mean ε₂ of the transitions between bands has local peaks of 27 at 1.2 eV, 10 at 3.6 eV and 6.8 at 5.0 eV. For light polarised along c, the ε₂ of the transitions between bands is already over 1 at 0.3 eV, the lowest energy that is looked at, so no onset is given. It is over 1 at the plasmon, so no clear window, in which it would stay under 1, opens there.", "Between 0.5 and 5 eV, a small sphere of it in water absorbs with its most prominent peak at 4.55 eV, where its cross-section for each volume is 70 μm² per μm³ and ε is −0.95 + 4.9i for the polarisation that absorbs most. The sphere's plasmon needs ε₁ near −3.5 and a small ε₂.", "From 2.41 eV to 2.64 eV, ε₁ is negative for one polarisation and positive for another, and that is the widest of several such stretches. But to count as hyperbolic it has to be larger in size than ε₂ in both, and no such range is 0.05 eV wide. Within that stretch it comes nearest at 2.56 eV, where ε is 3.6 + 11i across c and −0.89 + 7.4i along c.", "The remaining notes are on the crystal's structure and ground state.", "The magnetic order is undecided, since the lowest states are too close to rank with confidence. DFT often gives a metal weak moments that the real one lacks, so this one's may not be real."]}, "run_times": {"this_property": ["r²SCAN single point with independent-particle optics (6 atoms, 490 k-points, 245-point k-mesh for the optics, 122 bands, k·p interpolation between the k-points, spin-polarised): 1.7 min on 4 vCPUs (AMD EPYC)."]}}